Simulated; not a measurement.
{"material": "A free film of polar orthorhombic (Pca2₁) HfO2 with (101) faces, 8 layers of cations thick, at its crystal's own lattice, with 1 × (H2O taken up) on each face of the cell, with 1 × (H⁺ taken off on the polarisation's positive face and H⁺ added on its negative one) in the cell", "series": ["A free film of polar orthorhombic (Pca2₁) HfO2 with (101) faces, 8 layers of cations thick, at its crystal's own lattice, with n × (H2O taken up) on each face of the cell, with 1 × (H⁺ taken off on the polarisation's positive face and H⁺ added on its negative one) in the cell. What changes is the number n.", "A free film of polar orthorhombic (Pca2₁) HfO2 with (101) faces, 8 layers of cations thick, at its crystal's own lattice, with 1 × (H2O taken up) on each face of the cell. What changes is what cancels the polarisation's bound charge.", "A free film of a compound in the phase polar orthorhombic (Pca2₁) with (101) faces, 8 layers of cations thick, at its crystal's own lattice, with 1 × (H2O taken up) on each face of the cell, with 1 × (H⁺ taken off on the polarisation's positive face and H⁺ added on its negative one) in the cell. What changes is the compound."], "method": "Plane-wave PAW DFT in VASP 6.6.1, with static nuclei and a 600 eV cutoff, on a neutral periodic film of Hf16O34H4 with 14 Å of vacuum and a dipole correction. It was cut from the crystal's r²SCAN+rVV10 structure (indexed on a cell of 5.225, 5.015 and 5.038 Å at 90.0°, 90.0° and 90.0°), with a face of 5.015 × 7.258 Å at 90.0°. Energies are on a 2×1 k-mesh that is shifted off Γ. Levels are on a 2×2 one with Γ, which can miss a band's edge, and so are HSE06's energies, as differences from r²SCAN+rVV10's. One-shot HSE06 is HSE06's energy and levels on r²SCAN+rVV10's orbitals, without self-consistency. There is no vibrational energy, substrate or electrode. The learned potential PET-MAD, with an electrostatic term of ours, relaxed 906 arrangements of a face on 1 cut of the crystal, with the inside held, and then 43 whole films. With its steps, r²SCAN+rVV10 relaxed 3 structures, and this is the lowest that keeps the phase. The others ended +0.11 and +0.12 eV from it. No larger cell was searched, and no other phase unless the film fell into it. Every atom was free, with no symmetry. The other functionals' values are single points on that structure and on its crystal's. By our own marks, a film keeps its phase if at most a twentieth of its middle layers' bonds break, as few are new, and as vectors they lie within 0.35 Å of the crystal's on average. A bond that moves by over 1.2 Å counts as broken.", "known_errors": ["We have no measured energy for this sort of ending.", "The crystals' ionisation energies in HSE06, one-shot or self-consistent, against 9 from photoemission on oxides and GaN: 7% off on average (our mark is 10%), and 3 are too large in size; the changes between them are 71% off (mark 50%), and 24 of 27 go the right way. This missed our marks.", "A search with twice the effort, from another seed, found a lower form, by over 0.02 J/m², in 3 of 34 films with an ending or moved ions that keep their phase. The largest gain was 0.09 J/m², or 8% of their mean surface energy.", "The records give the forms so found, but a film with no such start may have missed as much.", "With hydrogen on the faces, the levels depend on which of several nearly tied arrangements is lowest. In 33 of our first 94 watered films with several forms, those within 0.1 eV of each other differed by over 0.5 eV in the vacuum's step, and by up to 1.9 eV, or 30% of an ionisation energy.", "In PBEsol, Quantum ESPRESSO's energies for each area differ from VASP's by 1.1% on average, in 82 of our bare films.", "On average over the 348 of our bare HfO2 films that had both, one-shot HSE06 differs from self-consistent HSE06 by 0.3% in the energy for each area, +0.05 eV (+0.6%) in the ionisation energy and +0.13 eV (+2.5%) in the gap.", "Another code, our DFT code, with its own PAW files, puts the polar, antipolar and tetragonal crystals' r²SCAN+rVV10 energies over the monoclinic's within 2.1 meV per cation of VASP's, and within 3.5%."], "doubts": ["Some of these results are doubtful; see the notes after them."], "thickness_at_the_crystal's_density_nm": 1.45, "r²SCAN+rVV10_phase": "Of the 81 bonds that its middle has as cut, it has broken 0, and it has made 0 new. As vectors they lie 0.10 Å from the crystal's. The coordination there is 6.8. So it keeps its phase.", "energies": {"about": "The film's energy over that of its crystal and the gases, for the area of its two faces, so it's their mean. The cell takes up 2 H2O, as free molecules at 0 K.", "surface_energy_J_per_m2": {"r²SCAN+rVV10": 1.115, "r²SCAN": 0.929, "PBEsol": 0.862, "LDA": 0.944, "one-shot HSE06": 0.882, "HSE06": 0.877, "spread_as_percent_of_the_main_value": 23}, "the_compound's_usual_phase": "monoclinic (P2₁/c)", "the_film's_energy_over_that_phase's_crystal_and_the_gases_meV_per_cation": {"r²SCAN+rVV10": 361.3, "r²SCAN": 325.4, "PBEsol": 304.9, "LDA": 316.8, "one-shot HSE06": 322.3, "HSE06": 321.6}, "its_own_crystal's_part_of_that_meV_per_cation": {"r²SCAN+rVV10": 44.8, "r²SCAN": 61.7, "PBEsol": 60.0, "LDA": 48.6, "one-shot HSE06": 71.9, "HSE06": 72.4}, "coverage": "2.75 × (H2O taken up) per nm²", "energy_of_the_change_from_the_bare_film_eV": {"for": "the whole cell", "r²SCAN+rVV10": -5.702, "r²SCAN": -5.314, "PBEsol": -5.031, "LDA": -5.732, "one-shot HSE06": -4.767, "HSE06": -4.751, "methods_agree_on_the_sign": "yes"}}, "r²SCAN+rVV10_stress": {"about": "The film's stress beyond its crystal's, as the mean of its two faces. It's positive where a face would shrink, and x is along the cell's first axis.", "surface_stress_N_per_m": {"xx": 0.54, "yy": 5.06, "xy": -0.83}}, "r²SCAN+rVV10_polarisation": {"the_crystal's_bound_charge_by_formal_charges": "0.91 e on each face of the cell (40 μC/cm²), positive on the bottom", "opposite_charge_of_the_moved_ions_e": 1, "cations'_mean_shift_against_the_anions_along_x_y_and_the_normal_A": {"in_the_crystal": [0.0, -0.199, -0.207], "in_the_film's_middle": [0.008, -0.221, -0.231]}, "about_that_shift": "The film's is the crystal's, plus the mean change in each middle cation's offset from the centre of the 8 anions that are its nearest in the unstrained crystal.", "that_shift_in_the_middle_along_the_crystal's_as_percent_of_it": 111}, "levels_eV": {"the_top's_vacuum_over_the_bottom's": {"r²SCAN+rVV10": 0.26, "r²SCAN": 0.27, "PBEsol": 0.22, "LDA": 0.21, "HSE06": 0.23}, "about_the_edges": "Against the vacuum beside each face. The film's own edges are its last filled and first empty levels, wherever in the film they lie. The crystal's edges are those of the bulk, placed by the mean potential at the middle layers' cations, so they leave out surface states and confinement.", "the_film's_own_edges": {"r²SCAN+rVV10": {"top": {"ionisation_energy": 6.58, "electron_affinity": 1.94}, "bottom": {"ionisation_energy": 6.32, "electron_affinity": 1.68}, "gap": 4.65}, "one-shot HSE06": {"top": {"ionisation_energy": 7.32, "electron_affinity": 1.53}, "bottom": {"ionisation_energy": 7.06, "electron_affinity": 1.27}, "gap": 5.8}, "HSE06": {"top": {"ionisation_energy": 7.24, "electron_affinity": 1.59}, "bottom": {"ionisation_energy": 7.01, "electron_affinity": 1.35}, "gap": 5.65}}, "the_crystal's_edges": {"r²SCAN+rVV10": {"top": {"ionisation_energy": 6.63, "electron_affinity": 1.72}, "bottom": {"ionisation_energy": 6.37, "electron_affinity": 1.46}, "gap": 4.91}, "one-shot HSE06": {"top": {"ionisation_energy": 7.38, "electron_affinity": 1.23}, "bottom": {"ionisation_energy": 7.12, "electron_affinity": 0.97}, "gap": 6.15}, "HSE06": {"top": {"ionisation_energy": 7.32, "electron_affinity": 1.26}, "bottom": {"ionisation_energy": 7.09, "electron_affinity": 1.03}, "gap": 6.06}}, "change_in_the_crystal's_ionisation_energy_from_the_bare_film_as_the_faces'_mean": {"r²SCAN+rVV10": -0.28, "one-shot HSE06": -0.28, "HSE06": -0.28, "methods_agree_on_the_sign": "yes"}}, "r²SCAN+rVV10_structure": {"about": "Coordinations are Hoppe's effective ones, with their weighted bond lengths. An anion's charge is Bader's, with its hydrogens'. A face's anions are those down to 1.2 Å under its outer layer of cations.", "space_group_within_0.05_A": "P1", "its_cut_leaves_two_like_faces": false, "the_crystal": {"coordination": 6.8, "bond_A": 2.131, "bader_charge_e": 2.66, "anions": ["4 O on 3 cations at 2.10 Å, -1.32 e", "4 O on 4 cations at 2.17 Å, -1.34 e"]}, "layers_of_cations_from_the_top": {"coordination": [5.7, 6.9, 6.8, 6.8, 6.7, 6.8, 6.8, 5.3], "bond_A": [2.088, 2.135, 2.131, 2.132, 2.133, 2.141, 2.159, 2.071], "bader_charge_e": [2.63, 2.67, 2.66, 2.66, 2.66, 2.67, 2.65, 2.6]}, "spacings_between_them_A": [1.73, 1.854, 1.795, 1.81, 1.822, 1.836, 1.64], "their_changes_from_the_crystal's_percent": [-4.6, 2.2, -1.0, -0.2, 0.5, 1.3, -9.6], "each_face's_anions_and_any_foreign_ones_inside": {"top": ["3 O on 3 cations at 2.12 Å, -1.32 e", "1 OH on 1 cation at 2.01 Å, -0.67 e", "2 OH on 2 cations at 2.17 Å, -0.69 e"], "bottom": ["1 O on 2 cations at 2.02 Å, -1.28 e", "3 O on 3 cations at 2.16 Å, -1.32 e", "1 OH on 2 cations at 2.20 Å, -0.69 e"]}, "cell_A": [[5.015, 0.0, 0.0], [0.0, 7.258, 0.0], [0.0, 0.0, 30.3]], "fractional_positions": {"H": "0.9580 0.2534 0.7690; 0.0999 0.9526 0.7219; 0.0646 0.5221 0.7150; 0.8075 0.2060 0.2310", "O": "0.8689 0.3313 0.7481; 0.9076 0.9593 0.7194; 0.0722 0.6048 0.6895; 0.5650 0.4868 0.6869; 0.4702 0.9951 0.6866; 0.0637 0.2303 0.6569; 0.9237 0.8502 0.6286; 0.4420 0.7386 0.6282; 0.5288 0.2485 0.6257; 0.9281 0.4921 0.5971; 0.5445 0.9919 0.5701; 0.0726 0.1141 0.5685; 0.4600 0.5065 0.5670; 0.0735 0.7509 0.5369; 0.4579 0.2509 0.5103; 0.9237 0.3771 0.5083; 0.5394 0.7641 0.5071; 0.9190 0.0126 0.4792; 0.5441 0.5075 0.4502; 0.0797 0.6405 0.4493; 0.4559 0.0258 0.4468; 0.0899 0.2706 0.4205; 0.9166 0.9129 0.3918; 0.4600 0.7737 0.3913; 0.5508 0.2798 0.3838; 0.9145 0.5388 0.3643; 0.0804 0.1951 0.3331; 0.4465 0.5557 0.3291; 0.5465 0.0281 0.3243; 0.1019 0.8360 0.3116; 0.8624 0.5412 0.2786; 0.4008 0.3224 0.2654; 0.8720 0.1503 0.2577; 0.3556 0.8249 0.2407", "Hf": "0.7300 0.2212 0.6916; 0.7151 0.7549 0.6806; 0.2724 0.4731 0.6337; 0.2702 0.0093 0.6243; 0.7320 0.7296 0.5715; 0.7323 0.2666 0.5642; 0.2677 0.9918 0.5125; 0.2672 0.5232 0.5048; 0.7347 0.2481 0.4517; 0.7325 0.7854 0.4461; 0.2715 0.5053 0.3942; 0.2724 0.0473 0.3833; 0.7506 0.7684 0.3383; 0.7258 0.3180 0.3180; 0.2513 0.0560 0.2752; 0.2434 0.5977 0.2728"}}, "notes_on_the_results": {"doubts": ["The bare film that its change counts from is only metastable, 0.27 J/m² over one that has left the phase, in r²SCAN+rVV10."]}, "run_times": ["a crystal's r²SCAN+rVV10 relaxation in VASP, with steps from PET-MAD (12 atoms): 430 s on 8 vCPUs (AMD EPYC).", "a search of the faces with the learned potential PET-MAD, 5 runs (48 to 54 atoms): 256 to 620 s each on 16 vCPUs (AMD EPYC, Intel Xeon).", "a film's r²SCAN+rVV10 relaxation in VASP, with steps from PET-MAD, 7 runs (48 to 54 atoms): 432 to 1,307 s each on 16 vCPUs (AMD EPYC, Intel Xeon).", "relaxations with the learned potential PET-MAD, 5 runs (48 to 54 atoms): 38 to 105 s each on 8 vCPUs (AMD EPYC, Intel Xeon).", "a film's single points in VASP, in r²SCAN+rVV10, r²SCAN, PBEsol and the LDA, with Bader's charges by critic2, 2 runs (48 to 54 atoms): 699 to 795 s each on 16 vCPUs (AMD EPYC).", "a film's one-shot HSE06 single point in VASP, after one in r²SCAN+rVV10, 2 runs (48 to 54 atoms): 461 to 875 s each on 16 vCPUs (AMD EPYC, Intel Xeon).", "a film's HSE06 single point in VASP, after one in r²SCAN+rVV10, 2 runs (48 to 54 atoms): 3,034 to 4,653 s each on 32 vCPUs (AMD EPYC, Intel Xeon).", "a crystal's single points in VASP, in r²SCAN+rVV10, r²SCAN, PBEsol and the LDA, with Bader's charges by critic2, 2 runs (12 atoms): 183 to 257 s each on 8 vCPUs (AMD EPYC).", "a crystal's one-shot HSE06 single point in VASP, after one in r²SCAN+rVV10, 3 runs (12 atoms): 124 to 227 s each on 8 vCPUs (AMD EPYC).", "a crystal's HSE06 single point in VASP, after one in r²SCAN+rVV10, 3 runs (12 atoms): 583 to 751 s each on 32 vCPUs (AMD EPYC).", "a crystal's r²SCAN+rVV10 relaxation in VASP, with steps from PET-MAD (12 atoms): 473 s on 16 vCPUs (AMD EPYC).", "a crystal's single points in VASP, in r²SCAN+rVV10, r²SCAN, PBEsol and the LDA, with Bader's charges by critic2 (12 atoms): 176 s on 16 vCPUs (AMD EPYC).", "a molecule's r²SCAN+rVV10 relaxation in VASP, and its single points in the other functionals (3 atoms): 457 s on 16 vCPUs (AMD EPYC)."]}